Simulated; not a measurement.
{"formula": "PrTeI", "space_group": "Pmmn", "property": "refractive index and optical absorption", "method": {"name": "r²SCAN+rVV10 by independent particles, moved to HSE06's gap, without excitons, local fields, phonons or spin–orbit coupling", "program": "our DFT code", "known_error": "We have no test with 4f electrons held in the core, and in our tests on 54 other crystals with direct gaps over 1.2 eV, it missed the refractive index measured below the gap by 3% on average."}, "notes": ["Coordinates of k are in the reciprocal axes of the conventional cell.", "The remaining notes are on the crystal's structure and ground state.", "Pr is calculated as trivalent, with its 4f electrons held in the core, so their moment and levels are left out. Its PAW file is pslibrary's, regenerated with an added f projector that was set by agreement with VASP.", "With spin–orbit coupling a gap in r²SCAN+rVV10 is usually too narrow, so it needn't be nearer the real one than the gap without.", "The ground state's values with spin–orbit coupling are our DFT code's without it, plus the changes that VASP finds in r²SCAN, since our DFT code can't add it with our PAW files that hold 4f electrons in the core."], "caution": "Some of these results are doubtful; see the notes after them.", "structure": {"origin_choice": 2, "cell": {"a": 4.221, "b": 4.564, "c": 11.891}, "sites": [["Pr", "2a", 0.25, 0.25, 0.1798], ["Te", "2a", 0.25, 0.25, 0.9005], ["I", "2b", 0.25, 0.75, 0.6216]], "relaxed_in": "r²SCAN+rVV10", "starting_structure": "a calculated one from the Alexandria database"}, "values": {"refractive_index_at_long_wavelengths": 2.7, "electronic_permittivity": 7.31, "refractive_index_at_589_nm": 2.8, "refractive_index_at_589_nm_by_polarisation": {"along a": 2.7, "along b": 2.89, "along c": 2.81}, "birefringence_at_long_wavelengths": 0.335, "birefringence_at_589_nm": 0.193, "abbe_number": null, "onset_of_direct_absorption_at_1_per_μm_eV": 1.07, "onset_above_band_gap_eV": 0.13, "onset_of_direct_absorption_at_10_per_μm_eV": 2.87, "direct_absorption_at_589_nm_per_μm": 4.8, "efficiency_of_an_ideal_solar_cell_0.5_μm_thick_by_direct_absorption_percent": 25.9}, "ground_state": {"method": "r²SCAN+rVV10", "program": "our DFT code", "energy_above_hull_meV_per_atom": 36, "magnetic_order_without_4f_moments": "none"}, "notes_on_the_results": {"notes": ["Every transition is moved up by 0.26 eV, which makes the least direct gap 0.94 eV, as in HSE06. That is also its band gap.", "The transition across r²SCAN+rVV10's least direct gap, at the zone-boundary point k = (0, 0, 0.5), is forbidden or nearly so: its Kane energy 2|p|²/m is under 0.01 eV. The first transition at that point whose mean Kane energy is 1 eV or more lies 0.14 eV higher.", "Some polarisation reaches 1 per μm at 1.05 eV, and at 1.62 eV all of them do, a spread of 0.57 eV. By axis, it is first reached at 1.05 eV along a, 1.58 eV along b and 1.62 eV along c.", "Up to 8 eV, the mean ε₂, smoothed by 0.1 eV, has peaks of 1.1 at 1.2 eV, 1.9 at 1.7 eV and 11 at 5.4 eV.", "Light of 589 nm lies above the direct gap, so the index there is the real part of a complex one, which we haven't tested and which can change fast with the wavelength. The mean index rises by 0.2076 from 656 to 486 nm, for an Abbe number of 8.7, which doesn't count, since the crystal absorbs at or near those wavelengths.", "Sunlight (AM1.5G) offers 51.5 mA/cm² above the band gap of 0.94 eV, of which a film 500 nm thick on a mirror, with no reflection at its front, absorbs 43.6. With only the radiative loss of a perfect absorber with that gap, a film's efficiency would be 25.9%.", "Local fields would lower the index and the absorption most for light polarised perpendicular to its layers. In our tests on four layered semiconductors, that index less the one within the layers was 0.2 to 0.6 too high, so a large birefringence may be half the real one, and a small one many times too small or of the wrong sign. If p, d or f levels of Te and I form a band edge, spin–orbit coupling mixes them, which can brighten a weak or forbidden transition, though not one that parity forbids, and can shrink the spread between polarisations. The 4f electrons of Pr are held in the core, so every transition from or to them is missing, and the real crystal can absorb light below these onsets.", "Spin–orbit coupling, which is left out, narrows the least direct gap by an estimated 0.13 eV, and may move the onsets by as much.", "The onsets share the error of HSE06's gap. We have no test on a narrow gap among heavy atoms with 4f electrons in the core, and in our tests on 56 compounds of Tl, Pb or Bi, HSE06 without spin–orbit coupling missed the measured gap by 0.5 eV on average, and was usually too wide.", "The remaining notes are on the crystal's structure and ground state.", "The ground state's band edges weren't searched for again with spin–orbit coupling, so its gap with that may be too wide.", "At its size, the gap in r²SCAN+rVV10 is typically 20 to 40% too narrow, by our tests, and can be under half the real one."]}, "run_times": {"this_property": ["Our DFT code, HSE06 single point with band energies (6 atoms, 72 k-points, bands at 1 k-point): 86 s on 16 vCPUs (Intel Xeon).", "Our DFT code, r²SCAN+rVV10 single point with independent-particle optics (6 atoms, 168 k-points, 84-point k-mesh for the optics, 93 bands, k·p interpolation between the k-points): 70 s on 4 vCPUs (Intel Xeon).", "Our DFT code, r²SCAN+rVV10 single point with independent-particle optics (6 atoms, 168 k-points, 1 k-point for the optics, 22 empty bands): 38 s on 4 vCPUs (Intel Xeon).", "Together these used 30 vCPU-minutes."]}}